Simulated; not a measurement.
{"title": "B(C₂H₅)₂* → BH(C₂H₅)* + C₂H₄(g), at the two atoms of one dimer (Ge–B(C₂H₅)₂ and Ge–H) on otherwise H-covered Ge(001)-2×1", "sort": "β-hydride elimination", "process": "epitaxy on Ge from the vapour, or its doping, pretreatment or contamination", "equation": "B(C₂H₅)₂* → BH(C₂H₅)* + C₂H₄(g)", "surface": "H-covered Ge(001)-2×1: rows of dimers, eight to a cell. Each dangling bond bears H, except at the reacting site. The site is the two atoms of one dimer (Ge and Ge), of which the first bears B(C₂H₅)₂ and the second H. In the equation, * marks a group on the surface.", "series": [{"series": "β-hydride elimination, as the reaction changes (crystal: Ge; face: (001)-2×1; cover of the other sites: H; site: the two atoms of one dimer; other atom's group: H)", "what_changes": "the reaction", "here": "B(C₂H₅)₂* → BH(C₂H₅)* + C₂H₄(g), at the two atoms of one dimer (Ge–B(C₂H₅)₂ and Ge–H)"}, {"series": "β-hydride elimination, as the crystal changes (reaction: B(C₂H₅)₂* → BH(C₂H₅)* + C₂H₄(g); face: (001)-2×1; cover of the other sites: H; site: the two atoms of one dimer; other atom's group: H)", "what_changes": "the crystal", "here": "Ge, at the two atoms of one dimer (Ge–B(C₂H₅)₂ and Ge–H)"}], "method": {"slab": "The slab has 7 atomic layers, and was built at the bulk's r²SCAN+rVV10 lattice constants. Its lowest two layers are held, as is the underside's ending of H. The top's reconstruction and cover were chosen, and weren't tested against others. For this record DFT relaxed all but the 64 held atoms of the slab's 174 (BGe₁₁₂C₄H₅₇), in a periodic cell of 16.00 by 16.00 Å at 90° (2.56 nm²) that is 27.5 Å high.", "dft": "Plane-wave PAW DFT in our DFT code, with a cutoff of 510 eV (around which the plane waves fade out), the single k-point (0.25, 0.25), Gaussian smearing of 0.02 eV and a dipole correction. Each gas is one molecule in a box, at the same cutoff. Structures were converged on r²SCAN+rVV10's own forces, to 0.03 eV/Å unless a doubt says otherwise, by our optimiser, in which a learned potential only chooses the next point. Each energy is then a single point with a search for lower electronic states, magnetic ones included. The values in HSE06-D3(BJ), rev-vdW-DF2, RPBE and ωB97M-V are such single points on r²SCAN+rVV10's structures, and not those methods' own minima or saddles. RPBE has no dispersion term, so can put a state that dispersion binds, as it does a large adsorbed molecule, far too high.", "search": "Paths were searched with the potential PET-MAD (PET-MAD-S 1.6, learned from r²SCAN without spin), with D3(BJ) added. From 2 choices of reacting atoms it relaxed 112 poses with the bonds half made, tried to climb from 16 of them to saddles, and drove the bonds from 10 other starts, and found 24 paths, repeats included. 3 of the lowest paths were then tried in DFT. The record gives one that runs downhill from the gas if there is one, and otherwise the lowest, preferring those without side reactions. A lower path, or another reaction altogether, may exist.", "clusters": "A value “on a cluster” is the slab's in ωB97M-V, plus the named method's less ωB97M-V's on C3H11BGe, which is cut from each structure around the reacting atoms, with H on its 4 cut bonds. A gas is its own cluster. Those runs are our DFT code's, all-electron and scalar-relativistic, with the functionals in x2c-TZVPPall with added diffuse functions, and with no counterpoise correction. CCSD(T) is on restricted Hartree–Fock orbitals, with a frozen core and frozen natural orbitals, in x2c-TZVPPall, and MP2 adds the step to x2c-QZVPPall with diffuse functions, without extrapolating. Whatever the cluster leaves out, such as most of a molecule's binding by dispersion, stays the hybrid's. As a test of the cut, the change from r²SCAN+rVV10 to ωB97M-V in the reaction energy differs by 0.02 eV between cluster and slab, or 1% of that value.", "zero_point_terms": "They are harmonic, from the vibrations of 12 atoms at and around the reacting bonds, with all the others held. Each is for r²SCAN+rVV10's own states, and needn't suit a method whose value is between others.", "warnings": "The optimiser's points go through the program's interface for dynamics, which can warn of a trajectory's energy whenever the search jumps to an unrelated structure. A real change of electronic state at a given structure shows against its single point, and is then listed as a doubt."}, "known_errors": ["Too few measurements were found to check this sort of step. Against 2 barriers to ethylene's leaving from ethyl groups on Si(001), with and without Ge, with zero-point terms added and the lowest of our mechanisms for each, r²SCAN+rVV10 was off by 0.06 eV on average (3% of their mean size), and too high in 1. On the same structures the error was 0.17 eV (9%) in HSE06-D3(BJ), 0.16 eV (8%) in rev-vdW-DF2, 0.59 eV (31%) in RPBE. Both references rest on desorption peaks with an assumed prefactor, and are uncertain by about 15%.", "In 94 random steps of this kind, a second search with two to four times the tries found a path more than 0.1 eV lower, or one with no barrier, in 6, where barriers averaged 1.0 eV. Six slower ones hadn't ended, and neither search can find a mechanism that wasn't among its routes.", "On our structures, mostly of non-metals, VASP's single points repeated 133 of r²SCAN+rVV10's barriers to 0.008 eV on average (1% of their mean size), and 159 reaction energies to 0.012 eV (1%). A finer k-mesh moved such values by under 0.01 eV on average (under 1%), and by 0.17 eV at most.", "Energies are electronic ones, extrapolated to no smearing, with no zero-point, thermal or entropy terms and no spin–orbit coupling. They hold for this slab and coverage, and the slab's size wasn't varied for this case."], "doubts": ["Some of these results are doubtful; see the notes after them."], "reacting_bonds": {"site_and_mechanism": "the group's β H atom goes to the B atom that bore the alkyl", "bonds_to_form": ["H171–B160"], "bonds_to_break": ["C169–H171", "B160–C168"], "bonds_free_to_break_or_stay": ["B160–C169"]}, "outcome": "No saddle was found. The atoms were dragged into the product's bonding, and fell out of it when they were let go. So as far as it was followed, the step needs only the rise to the products apart. The rest of the way to the gas wasn't calculated.", "values": [{"quantity": "rise with no saddle", "definition": "The energy of the products apart less that of the surface before the step. r²SCAN+rVV10 found no saddle on the way. The other methods didn't test for one.", "eV": {"r²SCAN+rVV10": 1.72, "CCSD(T) on a cluster": 1.61, "HSE06-D3(BJ)": 1.78, "rev-vdW-DF2": 1.58, "RPBE": 1.17, "ωB97M-V": 1.66}, "agreement": "The slab's 4 methods with dispersion span 0.20 eV, or 12% of r²SCAN+rVV10's value.", "zero_point_term_to_add_eV": {"r²SCAN+rVV10": -0.2}}, {"quantity": "reaction energy", "definition": "The energy of the products apart less that of the surface before the step. It's negative where the step releases energy. The surface after was relaxed from this path's end, and may not be in its lowest form.", "eV": {"r²SCAN+rVV10": 1.72, "CCSD(T) on a cluster": 1.61, "HSE06-D3(BJ)": 1.78, "rev-vdW-DF2": 1.58, "RPBE": 1.17, "ωB97M-V": 1.66}, "agreement": "The slab's 4 methods with dispersion agree on the sign, and span 0.20 eV, or 12% of r²SCAN+rVV10's value. RPBE, without dispersion, has the same sign as r²SCAN+rVV10.", "zero_point_term_to_add_eV": {"r²SCAN+rVV10": -0.2}}], "states": {"about": "All of these are r²SCAN+rVV10's, unless a key names another method. An atom's number is its place in the cell, and a bonded neighbour is any atom within about 1.3 times the sum of the covalent radii, which at a saddle can be a mere contact. Energies count from the surface before the step, with any arriving gas far away. Stiff vibrations are the harmonic ones above 1300 cm⁻¹, of the atoms around the reacting bonds alone. Bader's charges are left out where their basins were doubtful, and on a slab with covalent bonds between like atoms, where their signs can mislead. Löwdin's are on another scale, and are too positive by the electrons that their orbitals miss, as their mean shows. A slab's gap and edges are those of the whole thin slab at its k-points, surface states and underside included, so they aren't the material's own. Those points omit Γ, so they can overstate even the slab's gap, and serve only to compare states. Where a molecule has no bound empty level, its LUMO is a state of its box. The dipole is the whole cell's, and is positive where its positive end is on top.", "in_order": [{"state": "the surface before the step", "is": "a minimum", "energy_eV": 0.0, "lengths_Å": {"H171–B160": 2.72, "C169–H171": 1.09, "B160–C168": 1.56, "B160–C169": 2.48}, "bonded_neighbours_Å": {"B160": "C161 1.56, C168 1.56, Ge11 2.08", "C168": "H174 1.09, H173 1.10, C169 1.55, B160 1.56", "C169": "H170 1.09, H172 1.09, H171 1.09, C168 1.55", "H171": "C169 1.09"}, "loewdin_charges_e": {"B160": 0.22, "C168": -0.4, "C169": -0.42, "H171": 0.17, "mean of all atoms": 0.03}, "gap_eV": {"r²SCAN+rVV10": 1.78, "HSE06-D3(BJ)": 2.17}, "band_edges_from_the_vacuum_eV": {"r²SCAN+rVV10": {"highest_filled": -4.93, "lowest_empty": -3.16}, "HSE06-D3(BJ)": {"highest_filled": -5.11, "lowest_empty": -2.94}}, "dipole_e_Å": 0.45}, {"state": "the path's start", "is": "a minimum", "energy_eV": -0.01, "lengths_Å": {"H171–B160": 2.74, "C169–H171": 1.09, "B160–C168": 1.56, "B160–C169": 2.48}}, {"state": "the path's end", "is": "no minimum, but the point to which the atoms were dragged", "energy_eV": 1.61, "lengths_Å": {"H171–B160": 1.2, "C169–H171": 3.65, "B160–C168": 3.72, "B160–C169": 4.02}}, {"state": "the surface after the step", "is": "a minimum", "lengths_Å": {"H171–B160": 1.2}, "stiff_vibrations_per_cm": [1389, 2571, 2907, 3018], "bonded_neighbours_Å": {"B160": "H171 1.20, C161 1.55, Ge11 2.05", "H171": "B160 1.20"}, "loewdin_charges_e": {"B160": 0.03, "H171": 0.06, "mean of all atoms": 0.03}, "gap_eV": {"r²SCAN+rVV10": 1.77, "HSE06-D3(BJ)": 2.16}, "band_edges_from_the_vacuum_eV": {"r²SCAN+rVV10": {"highest_filled": -5.02, "lowest_empty": -3.25}, "HSE06-D3(BJ)": {"highest_filled": -5.19, "lowest_empty": -3.03}}, "dipole_e_Å": 0.33}, {"state": "the leaving gas", "is": "a molecule of C₂H₄", "stiff_vibrations_per_cm": [1385, 1472, 1684, 3122, 3138, 3195, 3224], "bonded_neighbours_Å": {"C168": "H174 1.08, H173 1.08, C169 1.32", "C169": "H170 1.08, H172 1.08, C168 1.32"}, "loewdin_charges_e": {"C168": -0.29, "C169": -0.29, "mean of all atoms": 0.04}, "homo_lumo_gap_eV": {"r²SCAN+rVV10": 6.24, "HSE06-D3(BJ)": 7.1}}]}, "structures": {"about": "Positions in Å of the reacting groups and the atoms that hold them, with the vacuum along +z. The slab is periodic in its plane, so two bonded atoms may be printed a cell apart. The minima and saddles are r²SCAN+rVV10's.", "the path's start": "Ge11 8.78 8.00 15.42; B160 8.03 7.97 17.35; C161 6.49 7.98 17.55; C168 9.03 7.97 18.54; C169 9.51 9.43 18.72; H170 10.19 9.51 19.57; H171 10.03 9.79 17.84; H172 8.66 10.10 18.90; H173 8.56 7.63 19.47; H174 9.91 7.34 18.37", "the surface after the step": "Ge11 8.73 7.98 15.41; B160 8.00 8.41 17.27; C161 6.74 7.81 17.93; H171 8.58 9.33 17.80"}, "notes_on_the_results": {"doubts": ["Another proposed path, which might be lower, came to nothing in DFT. The path has a hump, at which no saddle was found."]}, "run_times": ["relaxations with the learned potential PET-MAD and D3(BJ) (174 atoms): 91 s on 8 vCPUs (AMD EPYC).", "search for the step's paths with the learned potential PET-MAD and D3(BJ) (174 atoms): 3,455 s on 16 vCPUs (AMD EPYC).", "r²SCAN+rVV10 relaxation in our DFT code, with the learned potential PET-MAD choosing the steps, 2 runs (168 to 174 atoms): 176 to 342 s each on 16 vCPUs (AMD EPYC, Intel Xeon).", "r²SCAN+rVV10 single point in our DFT code, with a search for lower electronic states, 4 runs (168 to 174 atoms): 321 to 585 s each on 16 vCPUs (AMD EPYC, Intel Xeon).", "r²SCAN+rVV10 search for saddles and their ends in our DFT code, with the learned potential PET-MAD choosing the steps (174 atoms): 13,539 s on 16 vCPUs (AMD EPYC).", "r²SCAN+rVV10 relaxation of a molecule in our DFT code, with the learned potential PET-MAD choosing the steps (6 atoms): 30 s on 8 vCPUs (Intel Xeon).", "r²SCAN+rVV10 single point of a molecule in our DFT code, with a search for lower electronic states (6 atoms): 50 s on 8 vCPUs (Intel Xeon).", "rev-vdW-DF2 single point of a molecule in our DFT code, with a search for lower electronic states (6 atoms): 14 s on 8 vCPUs (AMD EPYC).", "RPBE single point of a molecule in our DFT code, with a search for lower electronic states (6 atoms): 8 s on 8 vCPUs (AMD EPYC).", "HSE06-D3(BJ) single point of a molecule in our DFT code, with a search for lower electronic states (6 atoms): 17 s on 8 vCPUs (AMD EPYC).", "ωB97M-V single point of a molecule in our DFT code, with a search for lower electronic states (6 atoms): 44 s on 8 vCPUs (AMD EPYC).", "rev-vdW-DF2 single point in our DFT code, with a search for lower electronic states, 2 runs (168 to 174 atoms): 229 to 382 s each on 16 vCPUs (AMD EPYC, Intel Xeon).", "RPBE single point in our DFT code, with a search for lower electronic states, 2 runs (168 to 174 atoms): 271 to 580 s each on 16 vCPUs (Intel Xeon).", "HSE06-D3(BJ) single point in our DFT code, with a search for lower electronic states, 2 runs (168 to 174 atoms): 47 to 50 s each on one H100.", "ωB97M-V single point in our DFT code, with a search for lower electronic states, 2 runs (168 to 174 atoms): 136 to 137 s each on one H100.", "r²SCAN+rVV10 force constants by finite differences in our DFT code, 2 runs (168 to 174 atoms): 1,582 to 2,292 s each on 16 vCPUs (AMD EPYC).", "r²SCAN+rVV10 force constants by finite differences in our DFT code (6 atoms): 81 s on 8 vCPUs (AMD EPYC).", "single points of a molecule or a capped cluster in HSE06-D3(BJ), ωB97M-V, r²SCAN+rVV10, in a triple-zeta basis, in our DFT code, 3 runs (6 to 16 atoms): 3 to 8 s each on 8 vCPUs (AMD EPYC).", "CCSD(T) of a molecule or a capped cluster in a triple-zeta basis, with MP2 in a quadruple-zeta one, in our DFT code, 3 runs (6 to 16 atoms): 4 to 52 s each on 8 vCPUs (AMD EPYC)."]}